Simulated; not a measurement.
{"series": "Capture at the (-1/-2) level of Mg on a group-IV site, in several hosts", "what_changes": "the host", "about": "These values are gathered from the members' own records, and the series may have further members that aren't given here. A pair of members is compared in the methods that have both. The methods disagree on it if two put it in opposite orders, each by more than any stated margin, and it's otherwise too close to tell if one is within that margin. Signs are counted likewise. A percentage is null where the mean size is within the margin. Agreement between methods doesn't show that they're right.", "quantities": [{"quantity": "the level above the valence band, in eV", "methods_and_checks": ["DFT, in supercells of 120 to 224 sites, with the screened hybrid HSE06, r²SCAN with 1/ε∞ of exact exchange (DD-r²SCAN), the middle-range hybrid HISS and plain r²SCAN. Each has its own band edges and its own curves, along the line between the two charges' minima. A small v is a vacancy. HSE06's levels passed their lab check, missing 55 measured ones, mostly in Si, Ge and GaN, by 0.13 eV on average (10% of the gap), while HISS's and r²SCAN's failed it. HSE06's differences within a host missed by 0.14 eV, nearly their own mean size, its only three in oxides were about 0.4 eV too shallow, and no gate oxide or silicon nitride was checked."], "members": [{"member": "Mg_Si in silicon", "HSE06": 0.78, "DD-r²SCAN": 0.78, "r²SCAN": 0.59}, {"member": "Mg_Si in 3C-SiC", "HSE06": 1.26, "HISS": 1.55, "r²SCAN": 0.96}, {"member": "Mg_Si in 4H-SiC", "note": "It lies on the quasi-cubic site of Si.", "HSE06": 1.15}, {"member": "Mg_C in diamond", "HSE06": 2.93, "DD-r²SCAN": 3.07, "HISS": 3.26, "r²SCAN": 2.52}]}, {"quantity": "the mean of the two charges' relaxation energies, in eV", "methods_and_checks": ["DFT, in supercells of 120 to 224 sites, with the screened hybrid HSE06, r²SCAN with 1/ε∞ of exact exchange (DD-r²SCAN), the middle-range hybrid HISS and plain r²SCAN. Each has its own band edges and its own curves, along the line between the two charges' minima. A small v is a vacancy. These missed their lab check: 20 in HSE06, mostly in GaN, were too large by 0.17 eV on average (53% of their mean), as an offset and not a factor, though changes within a host were good to 28%."], "members": [{"member": "Mg_Si in silicon", "note": "r²SCAN's rests on an extended curve.", "HSE06": 0.16, "DD-r²SCAN": 0.14, "HISS": 0.19}, {"member": "Mg_Si in 3C-SiC", "note": "r²SCAN's rests on an extended curve.", "HSE06": 0.4, "DD-r²SCAN": 0.42, "HISS": 0.51, "r²SCAN": 0.34}, {"member": "Mg_Si in 4H-SiC", "note": "It lies on the quasi-cubic site of Si.", "HSE06": 0.37, "DD-r²SCAN": 0.4, "HISS": 0.48}, {"member": "Mg_C in diamond", "note": "r²SCAN's rests on an extended curve.", "HSE06": 0.14, "DD-r²SCAN": 0.16, "HISS": 0.18, "r²SCAN": 0.04}]}, {"quantity": "the classical barrier to capturing an electron, in eV, where the level is in the gap and the curves give one under 2.5", "methods_and_checks": ["DFT, in supercells of 120 to 224 sites, with the screened hybrid HSE06, r²SCAN with 1/ε∞ of exact exchange (DD-r²SCAN), the middle-range hybrid HISS and plain r²SCAN. Each has its own band edges and its own curves, along the line between the two charges' minima. A small v is a vacancy. These missed their lab check: half of 16 in HSE06 were 0.12 to 2.3 eV where the measured activation energy is under 0.09, so a high one doesn't show that the real capture is slow."], "members": [{"member": "Mg_Si in silicon", "note": "r²SCAN's rests on an extended curve.", "HSE06": 0.06, "DD-r²SCAN": 0.08, "HISS": 0.08, "r²SCAN": 0.01}, {"member": "Mg_Si in 3C-SiC"}, {"member": "Mg_Si in 4H-SiC", "note": "It lies on the quasi-cubic site of Si."}, {"member": "Mg_C in diamond", "note": "HSE06's is over 2.5."}]}, {"quantity": "the classical barrier to capturing a hole, in eV, where the level is in the gap and the curves give one under 2.5"}]}